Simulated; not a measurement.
{"formula": "Ni2VSn", "space_group": "Fm-3m", "property": "relaxed structure and ground state", "method": {"name": "LDA", "program": "dft", "in_general": "The crystal is relaxed with density functional theory in a plane-wave PAW code, using LDA, the local density approximation, with spin. DFT starts from a learned potential's guess (PET-MAD or PET-OMat) where that lies near the starting structure, and from the starting structure too where the guess goes far. A few collinear magnetic orders are tried wherever a moment survives, and the relaxation keeps the starting symmetry unless such an order lowers it. All this is at 0 K, for perfectly ordered crystals, without zero-point energy, spin–orbit coupling, a Hubbard U or long-range dispersion forces.", "caveats": ["Its PAW files were made for PBE, and in tests two programs' LDA formation energies typically differed by 0.01 eV per atom, and by 0.02 in oxides."]}, "structure": {"cell": {"a": 5.9}, "sites": [["Ni", "8c", 0.25, 0.25, 0.25], ["V", "4a", 0, 0, 0], ["Sn", "4b", 0.5, 0.5, 0.5]], "relaxed_in": "LDA", "starting_structure": "a measured one from the Crystallography Open Database", "before_relaxation": {"space_group": "Fm-3m", "cell": {"a": 6.035}, "sites": [["Ni", "8c", 0.25, 0.25, 0.25], ["V", "4a", 0, 0, 0], ["Sn", "4b", 0.5, 0.5, 0.5]]}}, "values": {"volume_Å3_per_atom": 12.83, "density_g_per_cm3": 9.28, "formation_energy_eV_per_atom": -0.147, "band_gap_eV": 0.0, "magnetic_order": "none"}, "measured": ["Measured at an unlisted temperature: a = 6.035 Å (Dopovidi Akademii Nauk Ukrains'koi RSR, page 1606, 1963; COD 1522212). The relaxed volume is 6.6% smaller."], "notes_on_the_results": {"notes": ["Relaxed Ni₂VSn: space group Fm-3m, 4 atoms in the primitive cell, 12.83 Å³ per atom, 9.28 g/cm³", "Neighbours: Ni has 4 V at 2.55 Å, 4 Sn at 2.55 Å and 6 Ni at 2.95 Å. V has 8 Ni at 2.55 Å and 6 Sn at 2.95 Å. Sn has 8 Ni at 2.55 Å and 6 V at 2.95 Å.", "Formation energy: −0.147 eV per atom, from ferromagnetic fcc Ni (space group Fm-3m), bcc V (space group Im-3m) and white Sn (space group I4_1/amd; LDA puts this form 18 meV per atom lower than grey Sn).", "Magnetism: no moments.", "No state is clearly lower than this one, of those found from four collinear starts. On the structure relaxed from parallel spins, rougher runs with fewer k-points give the states these energies in meV per V, by the share of V–V pairs that are opposed: half at 4.17 Å (0.3 μB on V), −0.6; no moments, −0.2; parallel (0.3 μB on V), 0. With each relaxed and with the full k-points, this state lies 0.4 meV per V below parallel spins.", "Band gap (LDA): none, so it is a metal. The density of states at the Fermi level, averaged over about 0.1 eV, is 0.97 per eV per atom."]}, "run_times": {"this_calculation": ["LDA single point, 8 runs: from 3 s (4 atoms, 9×9×9 k-mesh, light settings) to 10 s (8 atoms, 432 k-points, spin-polarised, light settings) on 4 vCPUs (Intel Xeon), summing to 43 s.", "LDA single point (8 atoms, 2,048 k-points, spin-polarised): 14 s on 16 vCPUs (AMD EPYC).", "LDA relaxation, 4 runs (4 atoms): from 5 s (9×9×9 k-mesh, spin-polarised, 4 steps) to 14 s (16×16×16 k-mesh, spin-polarised, 4 steps) on 4 vCPUs (Intel Xeon), summing to 36 s.", "LDA single point with band energies (4 atoms, 1,024 k-points, bands at 145 k-points): 4 s on 4 vCPUs (Intel Xeon).", "Together these used 9.3 vCPU-minutes."]}}